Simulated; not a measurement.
{"conductor": "HfN (rock salt)", "boundary": "Σ75 (7-51)[11-2] symmetric tilt boundary", "disorientation_deg": 23.1, "series": ["The resistance of grain boundaries in HfN (rock salt): symmetric tilt about [11-2]", "The resistance of the Σ75 (7-51)[11-2] symmetric tilt boundary in cubic conductors"], "method": "Landauer transmission at zero bias between two semi-infinite perfect crystals, from plane-wave PAW DFT in our DFT code, in r²SCAN, PBEsol, LAK (the meta-GGA of Lebeda, Aschebrock and Kümmel) and PBEsol+SOC (with spin–orbit coupling), all on one structure. The junction's potential comes from a slab of 180 atoms, with about 15 Å or more of each crystal, k-points that span 57 Å or more, Fermi–Dirac occupations at 300 K and no search for lower electronic states. Each crystal's potential comes from a bulk run of its own. The plane waves fade out smoothly around 510 eV in r²SCAN, 480 eV in PBEsol, 570 eV in LAK and 480 eV in PBEsol+SOC. The conductance per area, G, is averaged over the electrons' energies at 300 K, with the atoms at rest, and is summed over 326 inequivalent k-points in r²SCAN, which the program refined. With G₁ and G₂ the perfect crystals' ballistic conductances, the specific resistance is 1/G − (1/G₁ + 1/G₂)/2, a formula that takes the arriving electrons' directions to be randomised. 1 fΩ m² is 10⁻¹⁵ Ω m². In r²SCAN, PBEsol, LAK and PBEsol+SOC we left out the program's second self-consistent run, at 300 K and on refined k-points.", "structure_found_by": "The clean boundary is flat, ordered and at 0 K. 6,080 trials on interatomic potentials, ranked by the learned potential PET-MAD, proposed its forms, at the crystal's own composition. r²SCAN relaxed the best in a periodic bicrystal, whose boundaries are about 12 Å apart, and this is the lowest that ended soundly, or the simplest that ties with it. It was then set between two perfect crystals at r²SCAN's lattice, which were held at the offset of that bicrystal's grains, and r²SCAN relaxed the 18 Å between them again, in a slab with about 7 Å or more of each.", "tests": "On 15 ordered grain boundaries in 11 conductors, 25 Å of each crystal in the slab changed the resistance by at most 0.5%. Relaxing a region about 10 Å thicker around each of those boundaries changed its resistance by at most 2%. As a second code, SIESTA with TBtrans repeated 200 of our smaller ordered boundaries in PBEsol, on the same structures and by the same formula. Of those, 95 had a guest, and 183 were drawn at random. It gave no result on 2 more. Our DFT code's whole resistance differed from SIESTA's by a median 1.3%, and by at most 20%.", "lab_check": "We found no usable measurement of the resistance of a boundary or fault in such a compound. On elemental metals' clean boundaries this method missed its lab check, as in earlier studies, since real polycrystals resisted up to several times as much.", "doubts": ["Some of these results are doubtful; see the notes after them."], "results": {"r²SCAN": {"specific_resistance_fOhm_m2": 1.3, "conductance_per_fOhm_m2": 0.4617, "perfect_crystal's_ballistic_conductance_per_fOhm_m2": 1.15, "percent_of_channels_reflected": 59.9, "program's_estimate_of_the_k_sum's_error_in_the_conductance_percent": 0.5}, "PBEsol": {"specific_resistance_fOhm_m2": 1.21, "conductance_per_fOhm_m2": 0.4826, "perfect_crystal's_ballistic_conductance_per_fOhm_m2": 1.16, "percent_of_channels_reflected": 58.3, "program's_estimate_of_the_k_sum's_error_in_the_conductance_percent": 0.5}, "LAK": {"specific_resistance_fOhm_m2": 1.35, "conductance_per_fOhm_m2": 0.4503, "perfect_crystal's_ballistic_conductance_per_fOhm_m2": 1.14, "percent_of_channels_reflected": 60.6, "program's_estimate_of_the_k_sum's_error_in_the_conductance_percent": 0.4}, "PBEsol+SOC": {"specific_resistance_fOhm_m2": 1.23, "conductance_per_fOhm_m2": 0.4728, "perfect_crystal's_ballistic_conductance_per_fOhm_m2": 1.13, "percent_of_channels_reflected": 58.0, "program's_estimate_of_the_k_sum's_error_in_the_conductance_percent": 0.5}}, "range_across_methods_as_percent_of_their_mean": 10.9, "resistivity_that_one_such_boundary_across_a_line_every_10_nm_would_add_uOhm_cm": {"r²SCAN": 13.0, "PBEsol": 12.1, "LAK": 13.5, "PBEsol+SOC": 12.3}, "copper_calculated_likewise": {"boundary": "Σ5 (210)[001] symmetric tilt boundary", "specific_resistance_fOhm_m2": {"r²SCAN": 0.142, "PBEsol": 0.14, "LAK": 0.146}, "this_boundary's_over_that": {"r²SCAN": 9.2, "PBEsol": 8.6, "LAK": 9.2}}, "the_boundary": {"about": "In r²SCAN, for the clean boundary in the periodic bicrystal. A bond joins unlike atoms within 2.83 Å. An atom is disturbed if its neighbours lie, as a root mean square, over a tenth of the shortest bond from their places in either grain.", "lattice_constants_A": [4.525, 4.525, 4.525], "energy_J_m2": 1.876, "excess_volume_A3_per_A2": 0.74, "repeat's_area_A2": 44.3, "the_boundary's_plane_is": "no mirror or glide plane", "disturbed_atoms_per_nm2": 51.9, "net_bonds_missing_per_nm2": 15.8, "shortest_distances_A": {"bicrystal": {"Hf–Hf": 3.04, "Hf–N": 2.04, "N–N": 2.81}, "bulk": {"Hf–Hf": 3.2, "Hf–N": 2.26, "N–N": 3.2}}}, "its_electrons": {"method": "r²SCAN", "percent_reflected_at_0.15_eV_below_the_Fermi_level_at_it_and_0.15_eV_above": [59, 60, 59], "least_and_most_Bader_charge_e": {"between_the_crystals": {"Hf": [1.45, 2.17], "N": [-2.08, -1.77]}, "in_the_lower_crystal": {"Hf": 2.03, "N": -2.02}}}, "structure": {"repeat_in_the_plane_A": [[5.5424, 0.0, 0.0], [-2.7712, 7.9997, 0.0]], "lower_crystal": {"fills_the_heights_below_A": 3.234, "vectors_A": [[-5.5424, 0.0, 0.0], [-2.7712, -7.9997, 0.0], [1.8475, 2.5599, 0.5225]], "atoms_A": [["Hf", -0.944, 2.796, 5.455], ["N", -0.944, 6.636, 6.239]]}, "atoms_between_A": [["Hf", -0.017, 0.566, 3.387], ["N", 3.677, 1.848, 3.628], ["Hf", 1.834, 3.125, 3.898], ["N", -0.017, 4.395, 4.147], ["Hf", -1.853, 5.684, 4.407], ["N", 1.825, 6.957, 4.658], ["Hf", 2.748, 0.255, 4.911], ["N", 0.914, 1.54, 5.206], ["Hf", -0.939, 2.8, 5.452], ["N", 2.759, 4.085, 5.719], ["Hf", 0.909, 5.366, 5.976], ["N", -0.957, 6.624, 6.202], ["Hf", 2.745, 7.928, 6.488], ["N", 3.692, 1.23, 6.788], ["Hf", 1.832, 2.489, 7.049], ["N", -0.011, 3.755, 7.329], ["Hf", 3.696, 5.015, 7.566], ["N", 1.826, 6.3, 7.781], ["Hf", -0.038, 7.595, 7.989], ["N", 0.919, 0.949, 8.372], ["Hf", 4.593, 2.189, 8.731], ["N", 2.776, 3.452, 8.923], ["Hf", 0.972, 4.73, 9.166], ["N", -0.93, 5.959, 9.35], ["Hf", 2.76, 7.313, 9.541], ["N", 3.642, 0.544, 9.726], ["Hf", 1.783, 1.85, 10.259], ["N", 0.06, 3.194, 10.478], ["Hf", 3.784, 4.403, 10.858], ["N", 1.898, 5.704, 10.953], ["Hf", 0.066, 7.011, 11.084], ["N", 1.022, 0.168, 11.175], ["N", 3.82, 0.107, 12.537], ["Hf", 2.852, 6.897, 12.573], ["N", -0.844, 5.651, 12.633], ["Hf", 0.932, 4.299, 12.658], ["Hf", 4.7, 1.658, 13.517], ["N", 0.916, 0.389, 13.974], ["Hf", 0.009, 7.151, 14.112], ["N", 1.859, 5.836, 14.295], ["Hf", 3.762, 4.532, 14.422], ["N", 0.071, 3.321, 14.745], ["Hf", 1.844, 2.032, 15.045], ["N", 3.746, 0.755, 15.339], ["Hf", 2.779, 7.422, 15.684], ["N", -0.909, 6.124, 15.879], ["Hf", 0.955, 4.836, 16.06], ["N", 2.803, 3.62, 16.378], ["Hf", 4.643, 2.35, 16.607], ["N", 0.957, 1.059, 16.899], ["Hf", 0.039, 7.784, 17.192], ["N", 1.851, 6.444, 17.455], ["Hf", 3.722, 5.2, 17.686], ["N", 0.03, 3.934, 17.939], ["Hf", 1.864, 2.645, 18.218], ["N", 3.73, 1.388, 18.46], ["Hf", 0.028, 0.093, 18.764], ["N", -0.902, 6.799, 19.0], ["Hf", 0.95, 5.529, 19.273], ["N", 2.793, 4.245, 19.523], ["Hf", -0.903, 2.965, 19.781], ["N", 0.952, 1.696, 20.053], ["Hf", 2.79, 0.406, 20.297], ["N", 1.872, 7.126, 20.572], ["Hf", -1.819, 5.84, 20.828], ["N", 0.021, 4.557, 21.093]], "upper_crystal": {"fills_the_heights_above_A": 21.218, "vectors_A": [[5.5424, 0.0, 0.0], [2.7712, 7.9997, 0.0], [-1.8475, -2.5599, 0.5225]], "atoms_A": [["Hf", 3.715, 5.203, 17.691], ["N", 3.715, 1.363, 18.475]]}}, "notes_on_the_results": {"doubts": ["In the transmission's longer slab r²SCAN leaves a force of 0.19 eV/Å on a relaxed atom."]}, "run_times": ["r²SCAN relaxation between two leads, in our DFT code (120 atoms): 493 s on 32 vCPUs (Intel Xeon).", "r²SCAN transmission in our DFT code, in which at least one calculation stopped for want of memory: 1,352 s on 32 vCPUs (AMD EPYC 9755).", "r²SCAN transmission in our DFT code (180 atoms): 165 s on one H100.", "PBEsol transmission in our DFT code, in which at least one calculation stopped for want of memory: 969 s on 32 vCPUs (AMD EPYC 9755).", "PBEsol transmission in our DFT code (180 atoms): 155 s on one H100.", "LAK transmission in our DFT code, in which at least one calculation stopped for want of memory: 162 s on 32 vCPUs (AMD EPYC 9755).", "LAK transmission in our DFT code (180 atoms): 236 s on one H100.", "transmission in our DFT code, with no result as it ran out of memory: 261 s on one H100.", "PBEsol+SOC transmission in our DFT code, in which at least one calculation stopped for want of memory: 3 s on 32 vCPUs (AMD EPYC).", "PBEsol+SOC transmission in our DFT code (180 atoms): 1,283 s on one H100."]}